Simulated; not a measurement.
{"formula": "Hf2V3Fe", "space_group": "P6_3/mmc", "property": "magnetic ground state among collinear orders", "method": {"name": "r²SCAN", "program": "dft", "known_error": "On metals of V to Ni other than oxides and halides in our tests, it told rightly whether a magnet has a net moment or is an antiferromagnet in 82 of 96, made strong magnets' net moments 14% too large on average, and gave moments to 13 of 22 that have no magnetic order. Its competing phases and elements may have used any of our builds. Put on one zero, their energies agreed within 0.13 meV per atom in nine of ten, but about one magnetic run in fifty ended in another state."}, "notes": ["The moments are spins alone, and a site's is that within a sphere whose radius is about 0.4 of its atom's shortest bond.", "The values with spin–orbit coupling rest on a further run, with no atom moved and the spins started along c. All the others leave it out.", "r²SCAN puts the magnetic metals Cr, Fe and Co too low in energy beside many of their compounds, so one that has been made can seem unstable, most of all where that element is among its competing phases.", "Plain r²SCAN's moments in the antiferromagnetic metals that we tested were about right where the measured ones are large, but 1 to 2 μB too high where those are about 2 μB or less. Plain r²SCAN also gives moments, small or large, to many metals that have no magnetic order."], "caution": "Some of these results are doubtful; see the notes after them.", "structure": {"cell": {"a": 5.209, "c": 8.038}, "sites": [["Hf", "4f", "1/3", "2/3", 0.0594], ["V", "6h", 0.8322, 0.6644, 0.25], ["Fe", "2a", 0, 0, 0]], "relaxed_in": "r²SCAN", "starting_structure": "a guess, made by putting other elements into another crystal's structure, and relaxing or resizing it with learned potentials"}, "values": {"magnetic_order": "antiferromagnetic", "kind_of_order_is_decided_in_this_method": false, "net_moment_μB_per_formula_unit": 0.0, "site_moments_μB": {"V": [0.64, -0.64], "Fe": [1.76, -1.76]}, "with_spin_orbit": {"sizes_of_spin_moments_μB": {"V": 0.63, "Fe": 1.75}}, "without_it_on_the_same_k_points": {"sizes_of_spin_moments_μB": {"V": 0.64, "Fe": 1.76}}, "list_of_orders": [{"order": "the ground state's order (spins opposed in all of the Fe–V pairs at 2.51 Å, 2/3 of the V–V pairs at 2.59 Å, none at 2.62 Å, none of the Fe–Fe pairs at 4.01 Å and 2/3 at 5.21 Å)", "energy_meV_per_magnetic_atom": -3.4}, {"order": "parallel spins on Fe with V opposed (0.5 μB on V)", "energy_meV_per_magnetic_atom": 0}, {"order": "spins opposed in all of the Fe–Fe pairs at 4.01 Å and none at 5.21 Å (no moment on V and 1.2 μB on Fe)", "energy_meV_per_magnetic_atom": 10.0}]}, "ground_state": {"method": "r²SCAN", "program": "dft", "energy_above_hull_meV_per_atom": 7}, "notes_on_the_results": {"notes": ["By their coarse meshes of k-points, the list's energies can be several meV off.", "The crystal lies 7 meV per atom above another structure of this formula, one built by analogy with a form of Zr₂V₃Fe, in space group R-3m.", "The magnetic order is undecided, since the lowest states are too close to rank with confidence. One of them has a net moment of 0.5 μB per formula unit, and the values are for another. Spins are opposed in all of the Fe–V pairs at 2.52 Å and in 2/3 of the V–V pairs at 2.59 Å.", "This is the lowest state found from 32 collinear starts. The list's distances and energies, per V or Fe atom, are from rougher runs with fewer k-points, on the structure relaxed from parallel spins. With the two compared states relaxed and with the full k-points, this state lies 3.9 meV per V or Fe atom below the state whose large Fe spins are parallel. The list leaves out further states, from +11.6 up.", "In its magnetic order, a distortion strains the crystal by up to 0.3%, which is averaged out in the structure that is given."]}}